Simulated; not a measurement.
{"formula": "Sc4Pt3Cu", "space_group": "R-3m", "property": "electric field gradients and quadrupole couplings", "method": {"name": "r²SCAN", "program": "dft", "known_error": "In our tests on 74 crystals, 83 quadrupole couplings of various elements lay typically 10% from the measured ones, and within 25% four times in five, though small ones can be far off."}, "notes": ["Spin–orbit coupling is left out, which can move the gradients at and beside Pt. In our tests it moved some heavy elements' by next to nothing, and Bi's in Bi₂Se₃ by over half."], "caution": "Some of these results are doubtful; see the notes after them.", "values": {"sites": null}, "structure": {"cell": {"a": 4.622, "c": 22.712}, "sites": [["Sc", "6c", 0, 0, 0.1253], ["Sc", "6c", 0, 0, 0.3752], ["Pt", "3a", 0, 0, 0], ["Pt", "6c", 0, 0, 0.2483], ["Cu", "3b", 0, 0, 0.5]], "relaxed_in": "r²SCAN", "starting_structure": "a calculated one from the Alexandria database"}, "ground_state": {"method": "r²SCAN", "program": "dft", "energy_above_hull_meV_per_atom": 7, "magnetic_order": "none"}, "notes_on_the_results": {"notes": ["The gradients are for atoms at rest. Vzz is the tensor's principal value of largest size, in 10²¹ V/m², and η its asymmetry. A site's number counts its element's sites in the structure's order. None is given as a value, since a gradient at Pt didn't settle.", "At Pt1, Vzz = −1.11 along c (towards a neighbouring Sc) and η = 0.", "The gradient at Pt2 didn't settle, since its Vzz of about +0.04 changes by 0.06 on a coarser mesh of k-points.", "By Löwdin's projections, Pt1's d orbitals hold 9.03 electrons, and dxy + dx²−y² − (dxz + dyz)/2 − dz² is 0.00, with z along the axis of Vzz. These counts move charge from anions to cations, so they compare only between sites with like neighbours, and to about 0.03 electron. A positive imbalance makes Vzz more positive, but uneven p orbitals, which aren't counted, often outweigh it.", "Vzz at other sites: Sc1 −1.22, Sc2 +1.24, Cu +0.16.", "At another element's site that isn't called unsure, a coarser mesh of k-points may change the gradient by up to a quarter, or by 0.04 × 10²¹ V/m² where it is small."]}, "run_times": {"this_property": ["r²SCAN single point with electric field gradients (8 atoms, 2,916 k-points, 800 eV cutoff): 40 s on 16 vCPUs (AMD EPYC).", "r²SCAN single point with electric field gradients (8 atoms, 1,372 k-points, 800 eV cutoff): 60 s on 4 vCPUs (AMD EPYC).", "r²SCAN single point (8 atoms, 784 k-points): 26 s on 4 vCPUs (AMD EPYC).", "Together these used 16 vCPU-minutes."]}}